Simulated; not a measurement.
{"film": "amorphous In–Ga–Zn oxide (In:Ga:Zn = 2:3:1)", "defect": "an oxygen vacancy", "method": "Plane-wave PAW DFT in VASP 6.6.1, with the potentials In_d, Ga_d_GW, Zn, O and H, at 450 eV, in a periodic amorphous cell of about 72 metal atoms, made self-consistent at the one k-point (¼, ¼, ¼). Each run begins with a rough one in PBEsol, which in a charged cell gives a BRMIX warning, as it starts from neutral atoms. Every run is a single point at a structure that r²SCAN relaxed in our DFT code, in a cell that a learned potential had quenched. A defect's structure is a minimum from a search about one site. It needn't be the lowest there, nor its charge the stable one. The cell has one defect for about 100 O, and a uniform background cancels any charge. Its O are matched to the perfect film's by the least movement, which also names any vacant site, and a distance from the defect is from the nearest of that site and its H. r²SCAN and LAK are meta-GGAs, and HSE06 is a screened hybrid. A hyperfine coupling, as ESR or ENDOR sees it, is between the cell's one unpaired electron and a nucleus, with the atoms at rest, scalar relativity and no spin–orbit coupling. It has an isotropic (Fermi contact) part and a dipolar one, and its principal values include both. The core's polarisation is included for O, and left out for the metals. The nuclear g-factors are 5.586 for ¹H, −0.758 for ¹⁷O, 1.231 for ¹¹⁵In, 1.344 for ⁶⁹Ga and 0.350 for ⁶⁷Zn, from PySCF's table. An atom's spin is that within its own sphere, so the atoms' spins add up to less than one, and H's small sphere holds only about 37% of a neutral H atom's. The spread is the share of the atoms over which the spin lies, by the participation ratio of their spins' sizes. The pattern's standard deviation is that in field of all the ESR lines together, resolved splittings included, from the couplings of all the cell's In, Ga and H, taken as those isotopes, over all directions, at a g of 2 and in a much greater field. It isn't one line's width, and where one nucleus gives most of it, ESR may see separate lines. In, Ga and Zn count as bonded to O within 2.65, 2.35 and 2.5 Å, and to H within 2.45, 2.2 and 2.25, and H to O within 1.3.", "film's_making": "The film is modelled by 8 cubic, periodic and stoichiometric cells of 174 atoms, with no surface and no hydrogen of their own. A learned potential cooled each from a melt, at 10 K/ps from 1,900 to 700 K, at no pressure. r²SCAN relaxed the cells to zero pressure, though a cube keeps a shear stress of about 1 GPa, and aged them: it put a vacancy (neutral, and +2) or a proton at each O, or a hydride beside each metal atom, relaxed, undid that and relaxed again, and kept any form that was over 0.04 eV lower with no O–O or metal–metal bond. A wider search can still find lower ones. A sputtered or ALD film isn't made so, and its structure may differ.", "known_errors": "Such a form is almost never the stable one, and many sites have none. Of about 2,100, 99% lay over the mean of the two neighbouring charges in HSE06, and a neutral H atom by 1.7 to 3.2 eV. In eight small radicals in r²SCAN, each element's largest principal values were on average within 3% of those of PySCF with all electrons. In another, whose spin lies in a p orbital of O, r²SCAN's isotropic part there was 50% too large, and HSE06's 4%. At a Zn with spin in its d shell, the core's term that is left out can exceed the isotropic coupling. In six defects' cells in r²SCAN, four k-points moved the largest isotropic coupling by at most 3%, though in three the gap closed, so a larger cell, which wasn't tried, might not hold the electron so. LAK's and HSE06's values are at r²SCAN's structure, and would differ at their own. No second code has repeated a film.", "lab_check": "Against the largest principal values at ten nuclei, of interstitial Zn in ZnSe, H in CaF₂, muonium in MgO and the radicals ZnH, GaO and InO, HSE06's median miss was 5%, with eight within 30%, which passes our bars of 15% and three quarters. r²SCAN's was 5%, and LAK's 6%. But the only Ga and In among them, in GaO and InO, were 46 and 68% too small in HSE06, 30 and 44% in r²SCAN, and 10 and 12% in LAK. We found no measured coupling of a vacancy, or in a film.", "series": "Hyperfine couplings: oxygen vacancies in amorphous In–Ga–Zn oxide (In:Ga:Zn = 2:3:1)", "cell": {"name": "cell 7, site 93", "atoms_with_no_defect": "In24 Ga36 Zn12 O102", "side_Å": 12.98, "film's_density_g/cm³": 5.81}, "charge": "+1", "metals_about_the_vacant_site_in_the_perfect_film": "In3", "atoms_within_4_Å_of_the_defect_or_described_below,_by_their_numbers_in_this_cell,_xyz_in_Å": "the vacant site: 0.00 0.00 0.00; In 10: 1.14 1.21 0.10; In 0: 0.75 -1.62 -1.24; In 3: -2.17 0.08 -0.72; O 142: 2.12 0.16 -1.43; O 128: -1.02 -0.98 -2.17; O 146: -2.22 -1.09 0.94; O 166: 0.26 -1.66 2.44; O 118: -2.18 2.01 0.03; O 165: 2.12 1.05 1.85; Ga 58: -1.12 -2.44 1.48; O 150: -0.44 -3.07 -0.12; O 141: 0.54 3.10 -0.56; Zn 69: 1.09 -0.02 3.17; O 102: 2.48 -2.28 -0.20; O 81: 0.41 1.54 -3.12; Ga 56: -1.31 3.30 -0.88; O 169: -1.74 1.78 2.93; In 2: 4.09 1.47 2.49", "electrons": "one more than O²⁻, OH⁻, H⁻ and H₂ need", "spin's_spread": {"r²SCAN": 0.048, "LAK": 0.045, "HSE06": 0.041}, "atom_with_the_most_spin_in_its_sphere": {"r²SCAN": "In 10", "LAK": "In 10", "HSE06": "In 10"}, "nuclei,_which_are_any_H_and_the_atoms_with_the_most_spin_or_contact_density": [{"nucleus": "¹¹⁵In of atom 10", "neighbours": "O at 2.01, 2.08 and 2.10 Å; nearest metal In at 3.16 Å", "from_the_defect_Å": 1.67, "in_the_perfect_film": "O at 2.02, 2.05, 2.07 and 2.08 Å; nearest metal Ga at 3.19 Å", "moved_from_there_Å": 0.43, "spin_in_s,_p_and_d": {"r²SCAN": "0.091 0.072 0.008", "LAK": "0.096 0.080 0.005", "HSE06": "0.105 0.072 0.010"}, "isotropic_coupling_MHz": {"r²SCAN": 2831, "LAK": 2880, "HSE06": 2971}, "principal_values_MHz": {"r²SCAN": [2747, 2753, 2994], "LAK": [2788, 2795, 3059], "HSE06": [2880, 2888, 3144]}}, {"nucleus": "¹⁷O of atom 142", "neighbours_(and_how_many_O_each_metal_has)": "Ga at 1.92 Å (5 O), In at 2.10 Å (3 O), In at 2.25 Å (5 O)", "from_the_defect_Å": 2.56, "in_the_perfect_film": "Ga at 1.91 Å (5 O), In at 2.07 Å (4 O), Zn at 2.14 Å (5 O)", "moved_from_there_Å": 0.53, "spin_in_s,_p_and_d": {"r²SCAN": "0.008 0.094 0.000", "LAK": "0.008 0.096 0.000", "HSE06": "0.009 0.096 0.000"}, "isotropic_coupling_MHz": {"r²SCAN": -71, "LAK": -73, "HSE06": -74}, "principal_values_MHz": {"r²SCAN": [-52, -52, -108], "LAK": [-56, -56, -108], "HSE06": [-55, -55, -113]}}, {"nucleus": "¹⁷O of atom 165", "neighbours_(and_how_many_O_each_metal_has)": "Zn at 1.98 Å (4 O), In at 2.01 Å (3 O), In at 2.11 Å (5 O)", "from_the_defect_Å": 3.01, "in_the_perfect_film": "Zn at 1.96 Å (4 O), In at 2.02 Å (4 O), In at 2.08 Å (5 O)", "moved_from_there_Å": 0.17, "spin_in_s,_p_and_d": {"r²SCAN": "0.005 0.041 0.000", "LAK": "0.005 0.044 0.000", "HSE06": "0.005 0.039 0.000"}, "isotropic_coupling_MHz": {"r²SCAN": -41.2, "LAK": -42.0, "HSE06": -42.8}, "principal_values_MHz": {"r²SCAN": [-32.8, -33.0, -57.7], "LAK": [-33.8, -34.0, -58.2], "HSE06": [-34.4, -34.8, -59.2]}}, {"nucleus": "¹¹⁵In of atom 0", "neighbours": "O at 2.11, 2.11, 2.12, 2.19 and 2.25 Å; nearest metal In at 3.14 Å", "from_the_defect_Å": 2.17, "in_the_perfect_film": "O at 2.08, 2.11, 2.13, 2.15 and 2.18 Å; nearest metal In at 3.18 Å", "moved_from_there_Å": 0.18, "spin_in_s,_p_and_d": {"r²SCAN": "0.012 0.008 0.006", "LAK": "0.010 0.008 0.006", "HSE06": "0.014 0.009 0.006"}, "isotropic_coupling_MHz": {"r²SCAN": 357, "LAK": 282, "HSE06": 385}, "principal_values_MHz": {"r²SCAN": [340, 343, 387], "LAK": [264, 267, 315], "HSE06": [366, 370, 418]}}, {"nucleus": "¹¹⁵In of atom 3", "neighbours": "O at 2.03, 2.07, 2.07 and 2.13 Å; nearest metal Zn at 3.28 Å", "from_the_defect_Å": 2.29, "in_the_perfect_film": "O at 2.06, 2.11, 2.11, 2.14 and 2.18 Å; nearest metal In at 3.18 Å", "moved_from_there_Å": 0.21, "spin_in_s,_p_and_d": {"r²SCAN": "0.011 0.007 0.004", "LAK": "0.009 0.005 0.005", "HSE06": "0.012 0.008 0.004"}, "isotropic_coupling_MHz": {"r²SCAN": 349, "LAK": 264, "HSE06": 336}, "principal_values_MHz": {"r²SCAN": [336, 338, 373], "LAK": [250, 252, 289], "HSE06": [321, 323, 362]}}, {"nucleus": "¹¹⁵In of atom 2", "neighbours": "O at 2.07, 2.10, 2.11, 2.12 and 2.20 Å; nearest metal Ga at 3.11 Å", "from_the_defect_Å": 5.01, "in_the_perfect_film": "O at 2.08, 2.09, 2.10, 2.11 and 2.16 Å; nearest metal Ga at 3.07 Å", "moved_from_there_Å": 0.04, "spin_in_s,_p_and_d": {"r²SCAN": "0.004 0.003 0.001", "LAK": "0.004 0.003 0.001", "HSE06": "0.005 0.003 0.001"}, "isotropic_coupling_MHz": {"r²SCAN": 136, "LAK": 121, "HSE06": 129}, "principal_values_MHz": {"r²SCAN": [132, 132, 144], "LAK": [116, 117, 129], "HSE06": [124, 125, 137]}}], "ESR_pattern's_standard_deviation_mT": {"whole": {"r²SCAN": 295.8, "LAK": 298.9, "HSE06": 310.0}, "without_the_nucleus_that_adds_most": {"r²SCAN": 54.1, "LAK": 42.4, "HSE06": 54.7}}, "run_times": ["r²SCAN single point with spin, and hyperfine couplings, in VASP (173 atoms): 1,790 s on 16 vCPUs (Intel Xeon).", "LAK single point with spin, and hyperfine couplings, in VASP (173 atoms): 1,610 s on 16 vCPUs (Intel Xeon).", "HSE06 single point with spin, and hyperfine couplings, in VASP (173 atoms): 4,914 s on 32 vCPUs (AMD EPYC)."]}